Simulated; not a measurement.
{"formula": "FeScO2Br2", "space_group": "Pmm2", "property": "magnetic ground state among collinear orders", "method": {"name": "r²SCAN+U+rVV10 (U = 2.5 eV on Fe)", "program": "dft", "known_error": "On oxides and halides with a U in our tests, it told rightly whether a magnet has a net moment or is an antiferromagnet in 158 of 184, missed measured ordered moments by 0.3 μB on average, and gave an order to 10 of 11 that really have none. Its competing phases and elements may have used any of our builds. Put on one zero, their energies agreed within 0.13 meV per atom in nine of ten, but about one magnetic run in fifty ended in another state."}, "notes": ["The moments are spins alone, and a site's is that within a sphere whose radius is about 0.4 of its atom's shortest bond.", "A label such as O2 counts that element's sites, in the structure's order.", "In our tests on oxides, the gap in r²SCAN with a U missed measured ones by 0.5 eV on average, and was about as often too wide as too narrow."], "caution": "Some of these results are doubtful; see the notes after them.", "structure": {"cell": {"a": 3.479, "b": 3.874, "c": 8.508}, "sites": [["Fe", "1a", 0, 0, 0], ["Sc", "1d", 0.5, 0.5, 0.2109], ["O", "1b", 0, 0.5, 0.0649], ["O", "1c", 0.5, 0, 0.1376], ["Br", "1b", 0, 0.5, 0.445], ["Br", "1c", 0.5, 0, 0.7823]], "relaxed_in": "r²SCAN+U+rVV10 (U = 2.5 eV on Fe)", "starting_structure": "a calculated one from the Open Quantum Materials Database"}, "values": {"magnetic_order": "antiferromagnetic", "kind_of_order_is_decided_in_this_method": true, "net_moment_μB_per_formula_unit": 0.0, "site_moments_μB": {"Fe": [3.9, -3.9], "O2": [0.18, -0.18, 0.0], "Br2": [0.19, -0.19, 0.0]}, "list_of_orders": [{"order": "the ground state's order (spins opposed in half of the Fe–Fe pairs at 3.48 Å, all at 3.89 Å and all at 8.50 Å)", "energy_meV_per_magnetic_atom": -95}, {"order": "spins opposed in all of the Fe–Fe pairs at 3.48 Å, all at 3.89 Å and none at 8.50 Å", "energy_meV_per_magnetic_atom": -93}, {"order": "spins opposed in all of the Fe–Fe pairs at 3.48 Å, all at 3.89 Å and all at 8.50 Å", "energy_meV_per_magnetic_atom": -93}, {"order": "spins opposed in none of the Fe–Fe pairs at 3.48 Å, all at 3.89 Å and all at 8.50 Å", "energy_meV_per_magnetic_atom": -88}, {"order": "parallel spins", "energy_meV_per_magnetic_atom": 0}]}, "ground_state": {"method": "r²SCAN+U+rVV10", "program": "dft", "energy_above_hull_meV_per_atom": 30}, "notes_on_the_results": {"notes": ["By their coarse meshes of k-points, the list's energies can be several meV off.", "Spins are opposed in half of the Fe–Fe pairs at 3.48 Å and in all at 3.87 Å. The pairs that O bridges at over 140° are Fe–O–Fe at 3.87 Å (148°), all opposed.", "This is the lowest state found from 11 collinear starts. The list's distances and energies, per Fe, are from rougher runs with fewer k-points, on the structure relaxed from parallel spins. With the two compared states relaxed and with the full k-points, this state lies 98 meV per Fe below parallel spins. The list leaves out further states, from −88 up."]}}